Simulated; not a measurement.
{"formula": "CeY3Ru3", "space_group": "R3m", "property": "Mössbauer parameters", "of": {"nucleus": "99Ru"}, "method": {"name": "r²SCAN", "program": "dft", "known_error": "In our tests its isomer shifts missed 11 measured ones by 0.06 mm/s on average, of a range of 1.9."}, "notes": ["The parameters are for atoms at rest. Velocities are for the γ ray of 89.4 keV. The coupling is eQVzz, for the excited level's tabulated quadrupole moment Q of +231 mb (Stone, IAEA, INDC(NDS)-0833, 2021).", "The isomer shift is against Ru metal, from the density at the nucleus by a straight line that is fitted to the measured shifts of 11 sites. Four of those are complex ions, which we calculated in salts of our own choice. We haven't compared this nucleus's calculated couplings with measured ones.", "Spin–orbit coupling is left out, which can move the gradients at and beside Ce. In our tests it moved some heavy elements' by next to nothing, and Bi's in Bi₂Se₃ by over half.", "The remaining notes are on the crystal's structure and ground state.", "r²SCAN leaves the 4f electron of trivalent Ce at the Fermi level, which can make an insulator a metal. A partly filled 4f shell has several states in r²SCAN, and a calculation can end in one that is up to 0.1 eV per atom above the lowest."], "caution": "The crystal's structure or ground state is in some doubt; see the notes after the results.", "values": {"sites": {"Ru": {"isomer_shift_mm_per_s": -0.09, "quadrupole_coupling_mm_per_s": 0.9, "Vzz_1e21_V_per_m2": 11.6, "asymmetry": 0.29, "Vzz_axis": "at 16° to its shortest bond (to Ce)"}}}, "structure": {"cell": {"a": 9.41, "c": 6}, "sites": [["Ce", "3a", 0, 0, 0], ["Y", "9b", 0.1369, 0.8631, 0.4617], ["Ru", "9b", 0.1552, 0.8448, 0.9464]], "relaxed_in": "r²SCAN", "starting_structure": "a calculated one from the Alexandria database"}, "ground_state": {"method": "r²SCAN", "program": "dft", "energy_above_hull_meV_per_atom": 18, "magnetic_order": "none"}, "notes_on_the_results": {"notes": ["By Löwdin's projections, Ru's d orbitals hold 7.50 electrons, and dxy + dx²−y² − (dxz + dyz)/2 − dz² is +0.02, with z along the axis of Vzz. These counts move charge from anions to cations, so they compare only between sites with like neighbours, and to about 0.03 electron. A positive imbalance makes Vzz more positive, but uneven p orbitals, which aren't counted, often outweigh it.", "The remaining notes are on the crystal's structure and ground state.", "Another structure of this formula, one built by analogy with a form of Y₃Ru₃Al, in space group Cmcm, lies 9 meV per atom below the crystal."]}, "run_times": {"this_property": ["r²SCAN single point with electric field gradients (7 atoms, 14×14×14 k-mesh): 65 s on 16 vCPUs (Intel Xeon).", "r²SCAN single point with electric field gradients (7 atoms, 11×11×11 k-mesh): 2.5 min on 4 vCPUs (Intel Xeon).", "r²SCAN single point (7 atoms, 9×9×9 k-mesh): 1.9 min on 4 vCPUs (Intel Xeon).", "Together these used 35 vCPU-minutes."]}}